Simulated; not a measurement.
{"formula": "MnPt3Zn2", "space_group": "P4/mmm", "property": "magnetic ground state among collinear orders", "method": {"name": "r²SCAN", "program": "dft", "known_error": "On metals of V to Ni other than oxides and halides in our tests, it told rightly whether a magnet has a net moment or is an antiferromagnet in 82 of 96, made strong magnets' net moments 14% too large on average, and gave moments to 13 of 22 that have no magnetic order. Its competing phases and elements may have used any of our builds. Put on one zero, their energies agreed within 0.13 meV per atom in nine of ten, but about one magnetic run in fifty ended in another state."}, "notes": ["The moments are spins alone, and a site's is that within a sphere whose radius is about 0.4 of its atom's shortest bond.", "The values with spin–orbit coupling rest on a further run, with no atom moved and the spins started along c. All the others leave it out.", "Plain r²SCAN's moments in the antiferromagnetic metals that we tested were about right where the measured ones are large, but 1 to 2 μB too high where those are about 2 μB or less. Plain r²SCAN also gives moments, small or large, to many metals that have no magnetic order."], "caution": "Some of these results are doubtful; see the notes after them.", "values": {"magnetic_order": "antiferromagnetic", "kind_of_order_is_decided_in_this_method": true, "net_moment_μB_per_formula_unit": 0.0, "site_moments_μB": {"Mn": [4.04, -4.04]}, "with_spin_orbit": {"sizes_of_spin_moments_μB": {"Mn": 4.03}}, "without_it_on_the_same_k_points": {"sizes_of_spin_moments_μB": {"Mn": 4.05}}, "list_of_orders": [{"order": "the ground state's order (spins opposed in all of the Mn–Mn pairs at 2.88 Å, none at 4.07 Å and none at 10.44 Å)", "energy_meV_per_magnetic_atom": -129}, {"order": "spins opposed in all of the Mn–Mn pairs at 2.88 Å, none at 4.07 Å and all at 10.44 Å", "energy_meV_per_magnetic_atom": -85}, {"order": "spins opposed in half of the Mn–Mn pairs at 2.88 Å, half at 4.07 Å and none at 10.44 Å", "energy_meV_per_magnetic_atom": -40}, {"order": "spins opposed in half of the Mn–Mn pairs at 2.88 Å, all at 4.07 Å and none at 10.44 Å", "energy_meV_per_magnetic_atom": -18.5}, {"order": "parallel spins", "energy_meV_per_magnetic_atom": 0}]}, "structure": {"cell": {"a": 2.858, "c": 10.532}, "sites": [["Mn", "1a", 0, 0, 0], ["Pt", "1d", 0.5, 0.5, 0.5], ["Pt", "2h", 0.5, 0.5, 0.172], ["Zn", "2g", 0, 0, 0.3363]], "relaxed_in": "r²SCAN", "starting_structure": "a calculated one from the Alexandria database"}, "ground_state": {"method": "r²SCAN", "program": "dft", "energy_above_hull_meV_per_atom": 2}, "notes_on_the_results": {"notes": ["By their coarse meshes of k-points, the list's energies can be several meV off.", "Spins are opposed in all of the Mn–Mn pairs at 2.86 Å and in none at 4.04 Å. The spins form alternating (110) layers, 2.0 Å apart.", "This is the lowest state found from eight collinear starts. The list's distances and energies, per Mn, are from rougher runs with fewer k-points, on the structure relaxed from parallel spins. With the two compared states relaxed and with the full k-points, this state lies 129 meV per Mn below parallel spins. The list leaves out further states, from −8.9 up."]}}